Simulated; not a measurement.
{"formula": "C36H36Fe2O2S2Sn", "space_group": "P1", "property": "relaxed structure and formation energy", "method": {"name": "r²SCAN+rVV10", "program": "dft", "known_error": "On molecular and organic crystals with hydrogen in our tests, none with a Hubbard U, it put 14 formation energies 0.1 eV per atom below their measured enthalpies, and made volumes 5% too small, on average. Its competing phases and elements may have used any of our builds. Put on one zero, their energies agreed within 0.13 meV per atom in nine of ten, but about one magnetic run in fifty ended in another state."}, "notes": ["The values with spin–orbit coupling rest on a further run, with no atom moved. All the others leave it out.", "The hull is built from a list of measured and predicted phases of these elements, in the same method. Most of those were relaxed by a learned potential and then loosely by DFT, which in a few left the potential's cell as it was.", "In our tests the cohesive energies of 22 transition metals missed by 0.4 eV per atom on average, and a compound carries its elements' errors in proportion.", "The formation energy leaves out zero-point energy, which matters with so much hydrogen.", "The cohesive energy is relative to free atoms, and not to free molecules.", "An organic compound can lie far above the hull and still keep, since its bonds change only over high barriers.", "The groups are judged by their atoms' distances, and leave out bonds to metals.", "A label such as Fe1 counts that element's sites, in the structure's order.", "Our list of phases has no other structure of this formula, so none was compared.", "In a crystal of molecules, the gap in r²SCAN+rVV10 was typically 35 to 45% narrower than by G₀W₀ in our tests."], "structure": {"cell": {"a": 7.497, "b": 10.729, "c": 10.691, "alpha": 64.36, "beta": 83.87, "gamma": 76.55}, "sites": [["Fe", "1a", -0.007, 0.0041, -0.0013], ["Fe", "1a", 0.3901, 0.1693, 0.3728], ["Sn", "1a", 0.1798, 0.2353, 0.681], ["H", "1a", 0.009, 0.1982, 0.4086], ["H", "1a", 0.1229, 0.5743, 0.8835], ["H", "1a", 0.1021, 0.7131, 0.0744], ["H", "1a", 0.1437, 0.378, 0.1713], ["H", "1a", 0.1693, 0.4653, 0.731], ["H", "1a", 0.188, 0.3123, 0.8911], ["H", "1a", 0.2218, 0.9374, 0.4774], ["H", "1a", 0.2555, 0.8307, 0.204], ["H", "1a", 0.3207, 0.0775, 0.0141], ["H", "1a", 0.3294, 0.593, 0.5651], ["H", "1a", 0.3846, 0.3483, 0.7836], ["H", "1a", 0.4365, 0.2253, 0.092], ["H", "1a", 0.4469, 0.5155, 0.9027], ["H", "1a", 0.4266, 0.5202, 0.0661], ["H", "1a", 0.4812, 0.9548, 0.2812], ["H", "1a", 0.462, 0.7803, 0.8978], ["H", "1a", 0.5061, 0.9735, 0.6335], ["H", "1a", 0.5496, 0.6917, 0.633], ["H", "1a", 0.5905, 0.3848, 0.0399], ["H", "1a", 0.6835, 0.3072, 0.2642], ["H", "1a", 0.6824, 0.5761, 0.2265], ["H", "1a", 0.6772, 0.1223, 0.8299], ["H", "1a", 0.6746, 0.892, 0.0743], ["H", "1a", 0.6863, 0.9352, 0.8028], ["H", "1a", 0.7562, 0.0278, 0.4254], ["H", "1a", 0.8249, 0.8024, 0.5682], ["H", "1a", 0.8151, 0.3552, 0.6451], ["H", "1a", 0.8451, 0.2966, 0.8701], ["H", "1a", 0.8409, 0.9279, 0.2636], ["H", "1a", 0.8589, 0.1988, 0.6173], ["H", "1a", 0.8988, 0.4173, 0.9866], ["H", "1a", 0.905, 0.6708, 0.2975], ["H", "1a", 0.9159, 0.3583, 0.4876], ["H", "1a", 0.9685, 0.6365, 0.6065], ["H", "1a", 0.9507, 0.1749, 0.1389], ["H", "1a", 0.9864, 0.7736, 0.443], ["C", "1a", 0.1236, 0.1701, 0.3491], ["C", "1a", 0.1329, 0.9083, 0.8826], ["C", "1a", 0.1475, 0.8121, 0.0269], ["C", "1a", 0.1951, 0.2652, 0.2234], ["C", "1a", 0.2056, 0.0302, 0.8584], ["C", "1a", 0.237, 0.355, 0.784], ["C", "1a", 0.2338, 0.0318, 0.3846], ["C", "1a", 0.2304, 0.8732, 0.094], ["C", "1a", 0.2654, 0.0051, 0.9918], ["C", "1a", 0.3497, 0.1849, 0.1814], ["C", "1a", 0.3731, 0.0411, 0.2812], ["C", "1a", 0.3998, 0.2074, 0.5436], ["C", "1a", 0.4573, 0.6076, 0.5088], ["C", "1a", 0.4593, 0.3146, 0.4201], ["C", "1a", 0.4984, 0.5712, 0.3977], ["C", "1a", 0.5204, 0.0771, 0.5566], ["C", "1a", 0.5252, 0.4964, 0.9923], ["C", "1a", 0.5821, 0.6632, 0.546], ["C", "1a", 0.6116, 0.2528, 0.3584], ["C", "1a", 0.6067, 0.7346, 0.8977], ["C", "1a", 0.6506, 0.1049, 0.4451], ["C", "1a", 0.6554, 0.5986, 0.3175], ["C", "1a", 0.6641, 0.5879, 0.9467], ["C", "1a", 0.7314, 0.1038, 0.9275], ["C", "1a", 0.7471, 0.6824, 0.4733], ["C", "1a", 0.7297, 0.9829, 0.0564], ["C", "1a", 0.7321, 0.8216, 0.8438], ["C", "1a", 0.7792, 0.6534, 0.3563], ["C", "1a", 0.8204, 0.1969, 0.9486], ["C", "1a", 0.8169, 1.0023, 0.1569], ["C", "1a", 0.8515, 0.531, 0.946], ["C", "1a", 0.8736, 0.1342, 0.0906], ["C", "1a", 0.8884, 0.728, 0.5238], ["C", "1a", 0.9093, 0.2929, 0.5983], ["C", "1a", 0.9168, 0.7629, 0.8382], ["C", "1a", 0.9784, 0.6177, 0.8905], ["O", "1a", 0.1767, 0.4963, 0.444], ["O", "1a", 0.2386, 0.7853, 0.7138], ["S", "1a", 0.0725, 0.8764, 0.7457], ["S", "1a", 0.3418, 0.4943, 0.3516]], "relaxed_in": "r²SCAN+rVV10", "before_relaxation": {"source": "a measured one from the Crystallography Open Database", "space_group": "P1", "cell": {"a": 7.671, "b": 10.786, "c": 10.831, "alpha": 64.33, "beta": 83.34, "gamma": 77.21}, "sites": [["Fe", "1a", 0, 0, 0], ["Fe", "1a", 0.3814, 0.1692, 0.3748], ["Sn", "1a", 0.1789, 0.2353, 0.6809], ["H", "1a", 0.0157, 0.1803, 0.4094], ["H", "1a", 0.1028, 0.5802, 0.8973], ["H", "1a", 0.1229, 0.7187, 0.0671], ["H", "1a", 0.1423, 0.3625, 0.1836], ["H", "1a", 0.1709, 0.458, 0.726], ["H", "1a", 0.1795, 0.3256, 0.8715], ["H", "1a", 0.2213, 0.9389, 0.4603], ["H", "1a", 0.2676, 0.8339, 0.186], ["H", "1a", 0.3172, 0.0777, 0.003], ["H", "1a", 0.3379, 0.6005, 0.5462], ["H", "1a", 0.3576, 0.3541, 0.7793], ["H", "1a", 0.4168, 0.229, 0.1005], ["H", "1a", 0.4534, 0.5308, 0.9082], ["H", "1a", 0.4586, 0.518, 0.0606], ["H", "1a", 0.4617, 0.9711, 0.2704], ["H", "1a", 0.494, 0.7819, 0.8807], ["H", "1a", 0.4955, 0.9861, 0.633], ["H", "1a", 0.5417, 0.6908, 0.6141], ["H", "1a", 0.5889, 0.4056, 0.016], ["H", "1a", 0.6732, 0.2987, 0.2757], ["H", "1a", 0.6841, 0.5658, 0.2464], ["H", "1a", 0.6884, 0.1075, 0.8499], ["H", "1a", 0.6923, 0.8878, 0.0797], ["H", "1a", 0.7078, 0.9235, 0.7929], ["H", "1a", 0.7296, 0.0313, 0.434], ["H", "1a", 0.822, 0.8041, 0.5438], ["H", "1a", 0.8365, 0.3436, 0.6439], ["H", "1a", 0.8432, 0.2809, 0.8861], ["H", "1a", 0.849, 0.9253, 0.2586], ["H", "1a", 0.8738, 0.2015, 0.6237], ["H", "1a", 0.8889, 0.4378, 0.9893], ["H", "1a", 0.8906, 0.6517, 0.3171], ["H", "1a", 0.9216, 0.3418, 0.5025], ["H", "1a", 0.924, 0.6447, 0.6155], ["H", "1a", 0.9396, 0.1685, 0.1388], ["H", "1a", 0.9758, 0.7421, 0.4613], ["C", "1a", 0.1226, 0.1603, 0.3539], ["C", "1a", 0.1393, 0.9077, 0.8809], ["C", "1a", 0.1584, 0.8125, 0.0222], ["C", "1a", 0.1929, 0.26, 0.23], ["C", "1a", 0.2064, 0.0329, 0.8557], ["C", "1a", 0.2285, 0.3602, 0.7775], ["C", "1a", 0.2338, 0.0294, 0.3804], ["C", "1a", 0.2385, 0.8751, 0.0867], ["C", "1a", 0.2664, 0.0094, 0.9851], ["C", "1a", 0.3419, 0.1875, 0.1846], ["C", "1a", 0.3642, 0.0472, 0.2763], ["C", "1a", 0.392, 0.2089, 0.5436], ["C", "1a", 0.4514, 0.6091, 0.5012], ["C", "1a", 0.4544, 0.3145, 0.4199], ["C", "1a", 0.4981, 0.569, 0.3952], ["C", "1a", 0.506, 0.08, 0.5582], ["C", "1a", 0.5306, 0.5044, 0.9851], ["C", "1a", 0.5729, 0.6626, 0.5413], ["C", "1a", 0.6041, 0.2503, 0.3611], ["C", "1a", 0.6174, 0.7406, 0.8833], ["C", "1a", 0.635, 0.1045, 0.4482], ["C", "1a", 0.6576, 0.588, 0.3232], ["C", "1a", 0.6705, 0.5941, 0.9398], ["C", "1a", 0.7393, 0.0922, 0.9375], ["C", "1a", 0.7388, 0.675, 0.4761], ["C", "1a", 0.742, 0.9722, 0.0625], ["C", "1a", 0.744, 0.8244, 0.8316], ["C", "1a", 0.7792, 0.64, 0.3649], ["C", "1a", 0.8248, 0.1871, 0.9572], ["C", "1a", 0.8288, 0.9926, 0.1605], ["C", "1a", 0.8516, 0.5367, 0.947], ["C", "1a", 0.8778, 0.1256, 0.0952], ["C", "1a", 0.8776, 0.7205, 0.5289], ["C", "1a", 0.9174, 0.2876, 0.6021], ["C", "1a", 0.9247, 0.7646, 0.836], ["C", "1a", 0.9792, 0.621, 0.8938], ["O", "1a", 0.1794, 0.4989, 0.4334], ["O", "1a", 0.2426, 0.7863, 0.7148], ["S", "1a", 0.0811, 0.877, 0.7457], ["S", "1a", 0.3461, 0.4924, 0.3475]]}}, "values": {"formation_energy_eV_per_atom": -0.007, "energy_above_hull_meV_per_atom": 241, "cohesive_energy_eV_per_atom": 4.9, "band_gap_eV": 2.91, "gap_is_direct": false, "least_direct_gap_eV": 2.94, "density_g_per_cm3": 1.75, "volume_Å3_per_atom": 9.54, "magnetic_order": "none", "formation_energy_with_spin_orbit_eV_per_atom": -0.007, "band_gap_with_spin_orbit_eV": 2.89, "least_direct_gap_with_spin_orbit_eV": 2.9, "covalent_groups_of_non_metals_per_formula_unit": {"C5H5": 2, "C12H10OS": 2, "CH3": 2}, "dimensions_of_bonding": 0, "is_polar": true, "nearest_neighbours_Å": {"H–C": 1.08, "C–C": 1.38, "O–S": 1.5, "Fe–C": 2.01, "Sn–C": 2.14}, "neighbours": {"Fe1 and Fe2": "10 C at 2.01 to 2.05 Å", "Sn": "4 C (1 at 2.14, 2 at 2.15 and 1 at 2.18 Å) and 1 O at 2.85 Å [SnC₄ tetrahedron, angles 99 to 117°]", "H1, H2, H3, H4, H5, H6, H7, H8, H9, H10, H11, H12, H13, H14, H15, H16, H17, H18, H19, H20, H21, H22, H23, H24, H25, H26, H27, H28, H29, H30, H31, H32, H33, H34, H35 and H36": "1 C at 1.08 to 1.10 Å", "C1, C3, C4, C7, C8, C9, C10, C11, C16, C19, C21, C24, C26, C29, C30 and C32": "1 H at 1.08 Å, 2 C at 1.42 to 1.44 Å (C–C–C 107 to 110°) and 1 Fe at 2.02 to 2.05 Å", "C2 and C14": "2 C at 1.43 to 1.44 Å (110° apart), 1 S at 1.76 to 1.78 Å and 1 Fe at 2.01 to 2.02 Å", "C5 and C12": "2 C at 1.43 to 1.44 Å (105° apart), 1 Fe at 2.05 Å and 1 Sn at 2.15 to 2.18 Å", "C6 and C34": "3 H at 1.09 Å and 1 Sn at 2.14 to 2.15 Å", "C13, C18, C20, C22, C27, C28, C31 and C36": "1 H at 1.08 to 1.09 Å and 2 C at 1.38 to 1.40 Å (C–C–C 119 to 121°)", "C15 and C35": "2 C at 1.39 Å (121° apart) and 1 S at 1.79 to 1.80 Å", "C17 and C33": "3 H at 1.09 to 1.10 Å and 1 C at 1.50 Å", "C23 and C25": "3 C at 1.40 to 1.50 Å", "O1": "1 S at 1.50 Å and 1 Sn at 2.85 Å (S–O–Sn 114°)", "O2": "1 S at 1.50 Å", "S1 and S2": "1 O at 1.50 Å and 2 C at 1.76 to 1.80 Å"}, "shortest_distances_of_other_pairs_Å": {"Fe–Sn": 3.6}, "lowest_mixture_of_other_formulas": [{"formula": "CH4", "space_group": "I-43m", "share_of_atoms": 0.57, "formation_energy_eV_per_atom": -0.258, "structure_is_from": "the Materials Project"}, {"formula": "C", "share_of_atoms": 0.342}, {"formula": "FeS", "space_group": "P4/nmm", "share_of_atoms": 0.051, "formation_energy_eV_per_atom": -0.532, "structure_is_from": "the Materials Project"}, {"formula": "SnO2", "space_group": "P4_2/mnm", "share_of_atoms": 0.038, "formation_energy_eV_per_atom": -1.953, "structure_is_from": "the Materials Project"}], "energy_above_that_mixture_meV_per_atom": 241}, "measured": ["Measured at 100 K: a = 7.671 Å, b = 10.786 Å, c = 10.831 Å, α = 64.33°, β = 83.34° and γ = 77.21° (Chen et al., Organometallics, 2016; COD 4088638). The relaxed volume is 4.2% smaller. In the measured cell, the relaxed fractional coordinates put every atom but H within 0.16 Å of its measured place, and every H within 0.36 Å. A measured place of H is often rough, above all where it was found with X-rays, which hardly see H and put it too near the atom that it is bonded to."], "notes_on_the_results": {"notes": ["DFT reaches this structure both by itself and after a learned potential has taken the relaxation's first steps. No distortion of lower symmetry was looked for, except any that an order of spins or orbitals brings, so the crystal may be unstable against one.", "The strongest bonds, judged by their lengths, form separate Fe₂SnH₃₆C₃₆O₂S₂ groups, and the shortest contact between those is H–H at 2.11 Å. Between atoms other than H it is C–O at 3.08 Å.", "The formation energy is relative to ferromagnetic bcc Fe, grey Sn, H₂ molecules, graphite, O₂ molecules and orthorhombic S₈.", "No moments survive from a start with parallel spins.", "The band gap is indirect, from the zone-boundary point k = (0.5, 0.5, 0) to the zone-boundary point k = (0, 0, 0.5). The least direct gap lies at a point near k = (0.14, 0.05, 0.34). Here k is in the reciprocal axes of the conventional cell."]}, "run_times": {"relaxation_and_ground_state": ["The learned potential PET-OMat, first guess at the structure, which DFT may not use (79 atoms): 2.1 min on 4 vCPUs (AMD EPYC).", "r²SCAN+rVV10 single point, 3 runs (79 atoms, 12 k-points): from 9 s to 47 s (spin-polarised) on 16 vCPUs, summing to 73 s.", "r²SCAN+rVV10 relaxation, 4 runs (79 atoms): from 15 s (12 k-points, 2 steps) to 1.9 min (12 k-points, 15 steps) on 16 vCPUs, summing to 3.2 min.", "r²SCAN+rVV10 single point with band energies, 2 runs (79 atoms, 12 k-points): 38 s (bands at 53 k-points) and 62 s (bands at 66 k-points) on 16 vCPUs.", "r²SCAN+rVV10+SOC single point with band energies (79 atoms, 12 k-points, bands at 13 k-points): 51 s on 16 vCPUs (AMD EPYC).", "Together these used 2.0 vCPU-hours."]}}